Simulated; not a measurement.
{"material": "amorphous SiO₂/largely crystalline HfO₂ with an oxide layer of 50% Al and 50% Po", "family": "dipole layers between amorphous silica and largely crystalline hafnia", "design": {"dopant": "Al", "codopant": "Po", "share": 50}, "added_cations_1e14_per_cm2": {"Al": 3.63, "Po": 3.63}, "method": "Learned potentials made this structure. NEP89 quenched the two films, and PET-MAD relaxed them, and then, with every mass set to 25 u, melted the middle of the stack at 5000 K, held it at 3200 K for 4.5 ps, cooled it to 1400 K in 9 ps and then to 100 K, and relaxed it. r²SCAN at 500 eV (PAW, Γ point, dipole correction) then relaxed it for up to 12 steps, towards 0.12 eV/Å. Atoms tagged 0 stayed where the potentials put them, and those tagged 2 moved as one body. The undoped stacks' and crystalline oxides' values were calculated beforehand in the DFT code, with the same PAW files. A threshold shift is the vacuum step of a blank, which is the same stack with a layer of HfO₂, less this stack's.", "check_against_measurements": "This method missed its check: for six elements, differences between mean shifts were 0.32 V off, where 0.25 was allowed and predicting no change gives 0.44. That supports a large change's direction, and not its size. The other quantities are unchecked. Measured with Al alone, in other stacks: +40 mV for each 10¹⁴/cm² (Suarez-Segovia et al., IEEE Electron Device Letters), and +0.12 V for 0.56 nm of its oxide (Zheng et al., IEEE Transactions on Electron Devices, 2022). No measured shift was compared for Po.", "limits": "There is no silicon channel, gate metal or fixed charge, and the layer was put at the interface by hand. The potentials have no explicit long-range electrostatics. PET-MAD's energies favour large dipoles more than r²SCAN's do, so it probably exaggerates differences between layers. The slab's free faces can set its gap. The melt's height is fixed by an assumed volume for each oxide, which the added thickness mostly repeats.", "note": "This is one small glass. Its step scatters from glass to glass by 0.6 to 1.2 V, depending on the layer, so only the mean of many is a prediction. A state's shares are as the DFT code divides it among the atoms, and another division would give other shares.", "zero_of_the_shifts": "The blank only adds HfO₂ to HfO₂, which should shift nothing, yet its vacuum step lies 0.26 ± 0.05 V from that of the stack with no layer, for an unknown cause. So the zero of these shifts is unsure by about that much, and those from the blank were mostly more negative than the measured ones.", "threshold_shift_of_all_cells_V": {"mean": -0.625, "standard_error": 0.078, "cells": 123, "mean_from_the_stack_with_no_layer": -0.358}, "r2SCAN": {"vacuum_step_hafnia_less_silica_eV": -0.51, "slab_gap_eV": 2.645, "highest_filled_state_shares": {"Si": 0.0, "O": 0.95, "Hf": 0.04, "Po": 0.0, "Al": 0.01}, "lowest_empty_state_shares": {"Si": 0.02, "O": 0.45, "Hf": 0.01, "Po": 0.51, "Al": 0.01}, "threshold_shift_V": -1.285, "largest_force_left_eV_per_angstrom": 0.112, "dopants": {"Al": {"effective_coordination_number": 3.95, "oxygen_bond_angstrom": 1.767, "share_of_its_oxygens_on_Si": 0.13, "share_of_its_oxygens_on_Hf": 0.67}, "Po": {"effective_coordination_number": 3.95, "oxygen_bond_angstrom": 2.111, "share_of_its_oxygens_on_Si": 0.29, "share_of_its_oxygens_on_Hf": 0.43}}, "Si_O_Si_bridges": 43, "oxygens_on_one_Si": 10, "O_O_bonds": 0}, "structure_from_the_learned_potentials": {"cell_angstrom": [10.5, 10.5, 29.0], "elements": "Si O O Si O O Si O O O O O O O O O O O Si Si O Si O O O O Si Si O O Si O O Si Si O Si O Si Si O O O O Si Si O O O O O O O Si Si O O O Si Si Si O O Si O O O Si O O O Si O O O O Hf O O O O Hf O O O O Hf O O O O O O Hf O Hf O O Hf O O O O Hf Hf Hf Hf Hf O Hf Hf Hf Hf O Hf Hf Hf O Hf O O O O Hf O Hf O O O O O O O O O O Hf O O Hf O Hf O O O Po O Po Al O Po O O Al O O O O Al O Po O O O Al O", "tags": "0010011010001101100100001001101110110010011110000110110111001001011101011112112111121122221212222122122211212111212211221112211122121222112221121111111111111111111111", "positions_angstrom": [[9.808, 4.388, 6.058], [6.827, 3.411, 7.852], [5.754, 3.569, 15.538], [0.954, 9.727, 6.505], [6.502, 7.398, 5.509], [4.89, 6.686, 9.924], [2.962, 4.485, 9.218], [2.878, 5.903, 8.414], [8.634, 7.593, 9.815], [0.759, 0.532, 5.52], [5.803, 4.938, 6.061], [9.678, 7.114, 7.513], [5.238, 5.59, 12.322], [2.773, 1.841, 11.93], [9.866, 4.404, 7.672], [3.088, 8.379, 9.256], [10.484, 3.19, 12.837], [4.779, 7.23, 7.346], [6.358, 0.833, 6.493], [4.228, 7.708, 16.036], [8.28, 4.0, 5.664], [10.03, 7.358, 5.95], [0.396, 3.266, 5.565], [7.738, 0.859, 7.392], [6.39, 4.445, 10.272], [0.888, 8.255, 5.824], [6.811, 3.658, 6.255], [9.932, 7.053, 10.645], [2.373, 9.861, 11.294], [4.859, 0.7, 7.209], [10.409, 4.225, 9.183], [3.128, 7.344, 11.714], [6.028, 2.958, 12.38], [3.263, 0.778, 7.644], [5.864, 3.352, 9.171], [3.225, 4.849, 10.818], [3.914, 7.117, 8.689], [10.159, 9.804, 7.527], [6.474, 1.598, 11.542], [6.037, 6.415, 6.704], [4.265, 3.652, 8.67], [8.745, 6.967, 14.606], [6.039, 1.922, 9.97], [1.503, 3.786, 9.157], [4.152, 6.145, 11.268], [0.844, 1.93, 6.37], [7.196, 6.24, 7.863], [6.655, 10.052, 5.512], [10.175, 5.834, 5.383], [0.529, 1.189, 10.856], [10.271, 5.56, 10.093], [2.39, 1.992, 6.933], [0.788, 7.924, 10.439], [2.126, 0.883, 10.736], [7.415, 8.677, 5.906], [9.459, 7.195, 12.148], [9.527, 3.105, 9.947], [2.899, 0.977, 9.284], [9.21, 0.554, 8.039], [8.287, 7.394, 8.281], [9.473, 1.632, 10.605], [6.299, 2.237, 5.648], [8.869, 8.301, 5.262], [2.309, 8.361, 10.697], [10.222, 1.77, 7.57], [7.789, 4.802, 12.663], [8.19, 1.649, 11.66], [6.391, 4.486, 11.91], [7.6, 8.695, 7.549], [8.968, 0.469, 9.604], [2.43, 9.941, 7.173], [9.488, 7.966, 13.58], [6.179, 7.861, 19.749], [0.626, 8.426, 19.145], [10.162, 7.974, 16.767], [6.316, 8.975, 23.727], [2.788, 3.997, 18.408], [9.928, 10.411, 16.119], [2.818, 8.978, 23.729], [8.774, 5.753, 17.918], [1.597, 10.244, 17.555], [8.283, 7.256, 16.462], [9.846, 5.773, 20.192], [4.563, 6.572, 21.724], [0.564, 8.139, 13.965], [8.305, 8.234, 18.571], [4.561, 2.574, 23.3], [9.815, 6.536, 23.685], [1.065, 9.297, 21.915], [2.815, 3.723, 23.738], [1.338, 2.44, 17.759], [6.312, 1.281, 23.671], [6.379, 5.374, 20.046], [2.815, 10.412, 22.195], [1.057, 1.326, 21.716], [6.317, 10.412, 22.198], [4.561, 1.322, 21.715], [8.774, 9.416, 13.709], [9.816, 10.416, 22.201], [9.816, 8.98, 23.733], [1.347, 5.281, 18.039], [4.566, 9.295, 21.909], [8.065, 1.325, 21.719], [4.567, 7.828, 23.305], [0.802, 1.815, 19.668], [7.851, 1.824, 19.54], [1.062, 2.574, 23.305], [1.154, 6.514, 19.54], [6.31, 3.723, 23.728], [1.064, 8.945, 15.671], [9.735, 9.632, 18.08], [7.999, 6.508, 19.657], [8.068, 7.828, 23.306], [6.275, 0.098, 20.111], [6.313, 5.163, 22.204], [2.814, 5.164, 22.211], [4.668, 6.561, 19.413], [2.764, 2.659, 19.915], [1.066, 7.83, 23.31], [9.813, 1.284, 23.676], [9.18, 4.158, 15.471], [3.033, 7.759, 19.336], [4.703, 10.451, 18.073], [9.815, 5.166, 22.212], [8.068, 6.574, 21.723], [6.364, 9.345, 18.394], [10.031, 0.208, 19.848], [4.378, 6.248, 15.371], [8.066, 4.048, 21.918], [8.069, 9.297, 21.913], [2.912, 5.334, 20.079], [2.815, 6.535, 23.682], [7.543, 1.284, 15.027], [2.811, 1.281, 23.666], [1.064, 4.05, 21.923], [6.318, 6.533, 23.676], [2.469, 1.362, 16.447], [2.708, 0.047, 20.053], [4.56, 4.045, 21.913], [8.063, 2.577, 23.305], [9.812, 3.725, 23.738], [4.462, 1.344, 19.563], [7.422, 9.101, 16.302], [1.061, 6.577, 21.728], [7.942, 0.316, 18.192], [6.118, 1.855, 16.488], [1.921, 2.744, 15.015], [8.569, 3.215, 13.847], [5.31, 5.124, 16.285], [3.896, 2.362, 17.506], [4.087, 10.299, 13.737], [5.784, 0.345, 12.226], [9.633, 2.8, 19.746], [2.228, 9.263, 18.945], [4.394, 1.212, 15.137], [7.729, 2.924, 17.597], [5.132, 7.759, 17.433], [6.006, 2.564, 19.5], [8.382, 10.205, 15.223], [2.214, 10.467, 14.865], [1.958, 3.374, 13.16], [4.812, 8.83, 14.948], [2.678, 8.023, 16.342], [4.467, 5.095, 17.886], [8.205, 4.439, 16.931], [6.96, 5.647, 16.396]]}, "structure_after_r2SCAN": {"cell_angstrom": [10.5, 10.5, 29.0], "elements": "Si O O Si O O Si O O O O O O O O O O O Si Si O Si O O O O Si Si O O Si O O Si Si O Si O Si Si O O O O Si Si O O O O O O O Si Si O O O Si Si Si O O Si O O O Si O O O Si O O O O Hf O O O O Hf O O O O Hf O O O O O O Hf O Hf O O Hf O O O O Hf Hf Hf Hf Hf O Hf Hf Hf Hf O Hf Hf Hf O Hf O O O O Hf O Hf O O O O O O O O O O Hf O O Hf O Hf O O O Po O Po Al O Po O O Al O O O O Al O Po O O O Al O", "tags": "0010011010001101100100001001101110110010011110000110110111001001011101011112112111121122221212222122122211212111212211221112211122121222112221121111111111111111111111", "positions_angstrom": [[9.808, 4.388, 6.058], [6.827, 3.411, 7.852], [6.526, 3.501, 15.374], [0.954, 9.727, 6.505], [6.502, 7.398, 5.509], [4.889, 6.652, 9.909], [2.969, 4.485, 9.21], [2.878, 5.903, 8.414], [8.683, 7.573, 9.811], [0.759, 0.532, 5.52], [5.803, 4.938, 6.061], [9.678, 7.114, 7.513], [5.217, 5.563, 12.306], [2.817, 1.928, 11.844], [9.866, 4.404, 7.672], [3.166, 8.42, 9.248], [10.53, 2.833, 12.911], [4.779, 7.23, 7.346], [6.358, 0.833, 6.493], [4.952, 7.64, 15.852], [8.28, 4.0, 5.664], [10.03, 7.358, 5.95], [0.396, 3.266, 5.565], [7.738, 0.859, 7.392], [6.397, 4.462, 10.26], [0.888, 8.255, 5.824], [6.811, 3.658, 6.255], [10.055, 7.073, 10.548], [2.477, 9.892, 11.301], [4.859, 0.7, 7.209], [10.469, 4.225, 9.152], [3.146, 7.353, 11.685], [6.078, 2.964, 12.348], [3.263, 0.778, 7.644], [5.869, 3.373, 9.168], [3.195, 4.852, 10.806], [3.914, 7.117, 8.689], [10.159, 9.804, 7.527], [6.598, 1.655, 11.49], [6.037, 6.415, 6.704], [4.265, 3.652, 8.67], [9.323, 6.866, 14.54], [6.091, 1.94, 9.942], [1.541, 3.745, 9.093], [4.145, 6.129, 11.254], [0.844, 1.93, 6.37], [7.196, 6.24, 7.863], [6.655, 10.052, 5.512], [10.175, 5.834, 5.383], [0.592, 1.145, 10.785], [10.416, 5.591, 10.009], [2.39, 1.992, 6.933], [0.855, 8.019, 10.302], [2.193, 0.896, 10.724], [7.415, 8.677, 5.906], [9.738, 7.132, 12.087], [9.613, 3.13, 9.966], [2.956, 0.976, 9.27], [9.21, 0.554, 8.039], [8.287, 7.394, 8.281], [9.552, 1.648, 10.602], [6.299, 2.237, 5.648], [8.869, 8.301, 5.262], [2.368, 8.407, 10.677], [10.222, 1.77, 7.57], [7.813, 4.855, 12.63], [8.279, 1.718, 11.648], [6.426, 4.515, 11.906], [7.6, 8.695, 7.549], [8.979, 0.505, 9.604], [2.43, 9.941, 7.173], [9.958, 7.908, 13.489], [6.872, 7.744, 19.605], [1.299, 8.319, 19.03], [10.845, 7.877, 16.642], [7.035, 8.862, 23.6], [3.481, 3.915, 18.268], [10.583, 10.307, 15.998], [3.537, 8.865, 23.602], [9.56, 5.657, 17.81], [2.308, 10.088, 17.387], [8.958, 7.155, 16.403], [10.56, 5.655, 20.072], [5.282, 6.459, 21.598], [1.058, 8.074, 13.773], [9.01, 8.143, 18.486], [5.28, 2.461, 23.174], [10.533, 6.423, 23.559], [1.784, 9.184, 21.789], [3.534, 3.61, 23.612], [2.017, 2.324, 17.666], [7.031, 1.168, 23.545], [7.093, 5.263, 19.903], [3.534, 10.299, 22.069], [1.776, 1.213, 21.589], [7.036, 10.3, 22.072], [5.28, 1.209, 21.588], [9.262, 9.357, 13.628], [10.535, 10.303, 22.075], [10.535, 8.867, 23.607], [2.058, 5.199, 17.892], [5.285, 9.182, 21.783], [8.784, 1.212, 21.593], [5.285, 7.715, 23.179], [1.488, 1.757, 19.588], [8.545, 1.714, 19.431], [1.781, 2.461, 23.179], [1.845, 6.408, 19.417], [7.028, 3.61, 23.602], [1.686, 8.825, 15.485], [10.42, 9.543, 17.962], [8.709, 6.392, 19.547], [8.786, 7.716, 23.179], [6.987, -0.006, 19.982], [7.032, 5.05, 22.078], [3.532, 5.051, 22.084], [5.36, 6.456, 19.299], [3.492, 2.561, 19.776], [1.784, 7.717, 23.184], [10.532, 1.171, 23.55], [9.644, 4.066, 15.319], [3.724, 7.664, 19.17], [5.492, 10.479, 17.881], [10.534, 5.053, 22.085], [8.787, 6.461, 21.597], [7.066, 9.243, 18.272], [10.753, 0.133, 19.7], [5.156, 6.18, 15.205], [8.784, 3.935, 21.792], [8.788, 9.184, 21.786], [3.612, 5.233, 19.941], [3.534, 6.422, 23.555], [8.12, 1.189, 14.983], [3.53, 1.168, 23.54], [1.783, 3.937, 21.797], [7.037, 6.42, 23.55], [3.062, 1.275, 16.282], [3.428, -0.074, 19.908], [5.279, 3.932, 21.787], [8.782, 2.464, 23.179], [10.531, 3.612, 23.611], [5.144, 1.243, 19.482], [8.101, 9.008, 16.245], [1.78, 6.464, 21.601], [8.639, 0.238, 18.061], [6.685, 1.781, 16.498], [2.398, 2.633, 14.871], [8.593, 3.231, 13.877], [6.004, 5.046, 16.166], [4.554, 2.349, 17.254], [4.6, 10.159, 13.671], [6.038, 0.33, 12.153], [10.313, 2.719, 19.641], [2.88, 9.155, 18.83], [4.974, 1.064, 15.057], [8.383, 2.82, 17.522], [5.775, 7.731, 17.286], [6.674, 2.45, 19.313], [9.003, 10.151, 15.162], [2.716, 10.417, 14.699], [1.94, 3.332, 13.115], [5.558, 8.776, 14.79], [3.366, 7.922, 15.987], [5.145, 5.012, 17.739], [8.892, 4.339, 16.897], [7.616, 5.57, 16.465]]}, "run_times": ["melt and quench of 2 cells with the learned potential PET-MAD, 64 runs (166 atoms): 2,505 to 5,119 s each on 4 vCPUs (AMD EPYC, Intel Xeon).", "r²SCAN relaxation, 127 runs (166 atoms): 404 to 3,787 s each on 16 vCPUs (AMD EPYC, Intel Xeon).", "HSE06 single point, 4 runs (166 atoms): 652 to 1,815 s each on 16 vCPUs (AMD EPYC, Intel Xeon)."]}